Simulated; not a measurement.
{"formula": "La4InSbS9", "space_group": "P4_12_12", "property": "a calculation that gave no result", "of": "relaxed structure and ground state", "method": {"name": "optB86b-vdW", "program": "VASP 6.6.1", "in_general": "The crystal is relaxed with density functional theory in VASP, a plane-wave PAW code, using optB86b-vdW, a nonlocal van der Waals functional, with spin. DFT starts from a learned potential's guess (PET-MAD or PET-OMat) where that lies near the starting structure, and from the starting structure too where the guess goes far. A few collinear magnetic orders are tried wherever a moment survives, and the relaxation keeps the starting symmetry unless such an order lowers it. All this is at 0 K, for perfectly ordered crystals, without zero-point energy, spin–orbit coupling or a Hubbard U. VASP gives the energies, forces and stresses, and our own optimiser moves the atoms and the cell, with the stress corrected for the finite cutoff."}, "notes": ["Its times may leave out other runs that it had begun."], "structure": {"relaxed_in": null, "starting_structure": "a measured one from the Crystallography Open Database", "before_relaxation": {"space_group": "P4_12_12", "cell": {"a": 10.273, "c": 28.312}, "sites": [["La", "8b", 0.003, 0.2319, 0.1991], ["La", "8b", 0.0104, 0.3518, 0.0524], ["La", "8b", 0.0558, 0.729, 0.9082], ["La", "8b", 0.0597, 0.2759, 0.9116], ["In", "8b", 0.0129, 0.7966, 0.0472], ["Sb", "8b", 0.0072, 0.1386, 0.6942], ["S", "4a", 0.1834, 0.1834, 0], ["S", "4a", 0.8107, 0.8107, 0], ["S", "8b", 0.002, 0.6059, 0.0987], ["S", "8b", 0.0032, 0.4964, 0.7182], ["S", "8b", 0.0053, 0.986, 0.1022], ["S", "8b", 0.0075, 0.1763, 0.7883], ["S", "8b", 0.017, 0.8143, 0.8001], ["S", "8b", 0.1757, 0.7026, 0.6264], ["S", "8b", 0.1895, 0.2988, 0.1275], ["S", "8b", 0.194, 0.7945, 0.5035]]}}, "notes_on_the_results": {"notes": ["It was stopped before it finished."]}, "run_times": {"this_calculation": ["The learned potential PET-MAD, first guess at the structure, which DFT may not use (120 atoms): 14 s on 4 vCPUs (Intel Xeon).", "VASP, optB86b-vdW single point, unfinished (120 atoms, 4 k-points, spin-polarised, light settings): 10 h on 32 vCPUs (AMD EPYC).", "Together these used 320 vCPU-hours."]}}